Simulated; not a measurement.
{"formula": "Zn(N3)2", "space_group": "P2_1/c", "property": "effective masses", "method": {"name": "r²SCAN+rVV10 without spin–orbit coupling or phonons, as the bare bands' conductivity masses, averaged over each edge's carriers at 300 K", "program": "The DFT code and BoltzTraP2 26.3.1"}, "notes": ["A carrier's mass is the harmonic mean over directions.", "The distance to the next band is the least at one k-point, among the states within 0.1 eV of the edge.", "Values are capped at 50 mₑ. A heavier mass is only rough, and the interpolation's noise can make it far too light.", "Coordinates of k are in the reciprocal axes of the conventional cell.", "The remaining notes are on the crystal's structure and ground state.", "r²SCAN makes azides too stable beside N₂. So an azide can seem stable though the real one would release energy by giving off N₂.", "The gap in r²SCAN+rVV10 is typically 20 to 30% too narrow, by our tests."], "caution": "Some of these results are doubtful; see the notes after them.", "structure": {"cell": {"a": 3.434, "b": 16.054, "c": 7.274, "beta": 111.31}, "sites": [["Zn", "4e", 0.0559, 0.0847, 0.1026], ["N", "4e", 0.1604, 0.5378, 0.6741], ["N", "4e", 0.1965, 0.74, 0.6392], ["N", "4e", 0.2962, 0.7016, 0.2325], ["N", "4e", 0.3633, 0.0961, 0.5355], ["N", "4e", 0.3938, 0.6386, 0.3318], ["N", "4e", 0.4065, 0.5677, 0.8234]], "relaxed_in": "r²SCAN+rVV10", "starting_structure": "a calculated one from the Materials Project"}, "values": {"electron_mass_mₑ": 5.5, "electron_masses_by_direction_mₑ": {"along a": 2.1, "normal to the ab plane": 16, "along b": "over 50"}, "electron_density_of_states_mass_mₑ": 8.4, "effective_density_of_conduction_states_at_300_K_per_cm3": 6.1e+20, "conduction_bottom_at": "zone-boundary point k = (0.5, 0, 0)", "distance_to_the_next_conduction_band_eV": 0.0, "hole_mass_mₑ": 4.1, "hole_masses_by_direction_mₑ": {"at 8° from a": 1.7, "at 8° from the normal to the ab plane": 11, "along b": 20}, "hole_density_of_states_mass_mₑ": 6.5, "effective_density_of_valence_states_at_300_K_per_cm3": 4.1e+20, "valence_top_at": "near k = (0, 0, 0.4)", "distance_to_the_next_valence_band_eV": 0.0}, "ground_state": {"method": "r²SCAN+rVV10", "program": "dft", "energy_above_hull_meV_per_atom": 405, "magnetic_order": "none"}, "notes_on_the_results": {"notes": ["Electrons, whose edge lies at the zone-boundary point k = (0.5, 0, 0): 2.12 mₑ along a, 16.0 normal to the ab plane and 75 along b, with a harmonic mean of 5.48. Their density-of-states mass, with all bands and valleys, is 8.42 mₑ. At the edge's own wavevector, the next band lies 0.01 eV higher. Among the states within 0.1 eV of the edge, that vertical distance falls to zero."], "on_the_method": {"known_error": "We have no test on bands as narrow as its electrons' and holes', whose masses depend strongly on the functional, and whose real carriers often hop as small polarons."}}, "run_times": {"this_property": ["r²SCAN+rVV10 single point with band energies, 5 runs (28 atoms, 28 k-points): from 14 s (bands at 57 k-points) to 63 s (bands at 262 k-points) on 16 vCPUs, summing to 3.2 min.", "r²SCAN+rVV10 single point with band energies (28 atoms, 28 k-points, bands at 2 k-points): 55 s on 4 vCPUs (Intel Xeon).", "BoltzTraP2, band interpolation and Boltzmann transport (28 atoms, 11 bands, 422 irreducible k-points): 6 s on 4 vCPUs (AMD EPYC).", "Together these used 55 vCPU-minutes."]}}